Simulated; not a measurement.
{"material": "amorphous SiO₂/largely crystalline HfO₂ with an oxide layer of 75% Pa and 25% V", "family": "dipole layers between amorphous silica and largely crystalline hafnia", "design": {"dopant": "V", "codopant": "Pa", "share": 75}, "added_cations_1e14_per_cm2": {"Pa": 5.44, "V": 1.81}, "method": "Learned potentials made this structure. NEP89 quenched the two films, and PET-MAD relaxed them, and then, with every mass set to 25 u, melted the middle of the stack at 5000 K, held it at 3200 K for 4.5 ps, cooled it to 1400 K in 9 ps and then to 100 K, and relaxed it. r²SCAN at 500 eV (PAW, Γ point, dipole correction) then relaxed it for up to 12 steps, towards 0.12 eV/Å. Atoms tagged 0 stayed where the potentials put them, and those tagged 2 moved as one body. The undoped stacks' and crystalline oxides' values were calculated beforehand in the DFT code, with the same PAW files. A threshold shift is the vacuum step of a blank, which is the same stack with a layer of HfO₂, less this stack's.", "check_against_measurements": "This method missed its check: for six elements, differences between mean shifts were 0.32 V off, where 0.25 was allowed and predicting no change gives 0.44. That supports a large change's direction, and not its size. The other quantities are unchecked. No measured shift was compared for Pa. No measured shift was compared for V.", "limits": "There is no silicon channel, gate metal or fixed charge, and the layer was put at the interface by hand. The potentials have no explicit long-range electrostatics. PET-MAD's energies favour large dipoles more than r²SCAN's do, so it probably exaggerates differences between layers. The slab's free faces can set its gap. The melt's height is fixed by an assumed volume for each oxide, which the added thickness mostly repeats.", "note": "This is one small glass. Its step scatters from glass to glass by 0.6 to 1.2 V, depending on the layer, so only the mean of many is a prediction. A state's shares are as the DFT code divides it among the atoms, and another division would give other shares.", "zero_of_the_shifts": "The blank only adds HfO₂ to HfO₂, which should shift nothing, yet its vacuum step lies 0.26 ± 0.05 V from that of the stack with no layer, for an unknown cause. So the zero of these shifts is unsure by about that much, and those from the blank were mostly more negative than the measured ones.", "threshold_shift_of_all_cells_V": {"mean": -0.267, "standard_error": 0.06, "cells": 127, "mean_from_the_stack_with_no_layer": -0.001}, "r2SCAN": {"vacuum_step_hafnia_less_silica_eV": -0.505, "slab_gap_eV": 1.969, "highest_filled_state_shares": {"O": 0.95, "Si": 0.0, "Hf": 0.05, "Pa": 0.0, "V": 0.0}, "lowest_empty_state_shares": {"O": 0.24, "Si": 0.0, "Hf": 0.03, "Pa": 0.05, "V": 0.68}, "threshold_shift_V": -1.197, "largest_force_left_eV_per_angstrom": 0.093, "dopants": {"Pa": {"effective_coordination_number": 5.67, "oxygen_bond_angstrom": 2.198, "share_of_its_oxygens_on_Si": 0.31, "share_of_its_oxygens_on_Hf": 0.55}, "V": {"effective_coordination_number": 4.03, "oxygen_bond_angstrom": 1.743, "share_of_its_oxygens_on_Si": 0.22, "share_of_its_oxygens_on_Hf": 0.56}}, "Si_O_Si_bridges": 42, "oxygens_on_one_Si": 12, "O_O_bonds": 0}, "structure_from_the_learned_potentials": {"cell_angstrom": [10.5, 10.5, 30.0], "elements": "O O O O O Si Si Si Si O Si Si O O O O O O O O Si Si O O Si Si O O O O Si O O Si Si O O Si O O Si Si Si Si O Si O O O O O O Si Si O O O Si O O O O O Si O O O O O Si O O Hf O Hf Hf Hf Hf O O O O O O O O O O O Hf O O O O O O O O O O O O O O Hf Hf Hf O O O O O Hf Hf Hf O O O O O Hf Hf Hf Hf Hf Hf O Hf O Hf Hf O O O O O Hf Hf O O Hf O O O O Pa O O O O O Pa O Pa Pa O O O O O V O O O O V Pa O Pa O O O", "tags": "0110100111100100111001010110001111000011111110111000011100000000001110012211112111212112212221211212122112122121212112121221222211221111212221121111111111111111111111111111", "positions_angstrom": [[1.5, 6.109, 8.702], [1.978, 5.326, 13.346], [7.04, 2.823, 16.413], [9.453, 1.032, 5.375], [8.598, 9.474, 15.385], [4.208, 8.184, 6.38], [9.647, 2.476, 6.17], [9.125, 6.173, 11.233], [8.997, 0.034, 14.203], [3.655, 9.373, 10.621], [7.156, 4.426, 9.655], [3.072, 6.487, 8.568], [7.533, 4.379, 8.071], [1.889, 7.71, 12.056], [8.498, 3.562, 5.756], [2.8, 2.696, 7.694], [2.189, 1.559, 9.96], [0.03, 1.792, 11.561], [1.505, 10.23, 11.684], [9.347, 2.106, 7.733], [7.524, 4.675, 6.485], [1.121, 6.679, 13.048], [7.769, 8.031, 7.814], [5.997, 5.482, 10.059], [6.704, 9.218, 7.843], [0.422, 7.293, 8.974], [7.294, 9.101, 17.894], [3.265, 4.152, 5.61], [8.193, 6.123, 6.1], [9.105, 8.671, 5.574], [4.714, 5.809, 11.012], [9.572, 1.63, 16.663], [9.116, 0.398, 9.892], [6.422, 2.03, 11.309], [9.963, 10.041, 5.886], [0.976, 9.902, 5.367], [5.645, 8.907, 6.658], [2.952, 1.328, 8.559], [5.702, 0.601, 11.058], [4.024, 4.535, 11.718], [2.119, 8.916, 10.978], [1.578, 1.335, 11.452], [9.195, 0.892, 11.444], [0.287, 1.835, 15.562], [9.795, 7.002, 10.054], [2.338, 2.895, 6.137], [8.468, 4.828, 10.567], [3.666, 6.609, 10.074], [7.957, 7.129, 11.844], [3.351, 7.867, 7.733], [0.69, 3.065, 6.005], [9.98, 10.101, 7.508], [4.397, 5.188, 6.248], [4.902, 10.19, 9.972], [5.9, 9.139, 9.263], [3.477, 7.458, 16.85], [5.934, 4.643, 6.045], [2.359, 10.478, 5.982], [3.961, 5.355, 7.816], [3.424, 9.337, 5.56], [2.252, 0.192, 7.614], [2.692, 1.472, 5.387], [4.458, 0.77, 8.822], [8.807, 7.499, 6.707], [10.143, 7.243, 7.57], [4.354, 6.725, 5.633], [1.305, 8.528, 9.601], [9.048, 10.216, 12.59], [6.53, 2.961, 9.99], [9.003, 0.622, 8.29], [7.481, 0.161, 7.86], [7.958, 1.87, 11.778], [3.946, 5.005, 24.204], [5.096, 3.254, 24.629], [7.373, 8.422, 20.03], [3.628, 1.027, 16.248], [0.27, 6.894, 19.384], [0.213, 10.184, 19.26], [10.346, 3.264, 24.633], [6.954, 10.18, 20.958], [5.057, 4.711, 14.954], [5.7, 0.112, 16.503], [2.654, 3.262, 24.58], [6.591, 4.325, 18.704], [5.417, 5.005, 22.815], [4.06, 3.049, 20.185], [9.533, 8.542, 19.852], [5.416, 8.507, 22.813], [10.343, 10.263, 24.628], [5.077, 8.837, 17.518], [7.901, 10.261, 24.579], [7.943, 8.511, 22.621], [5.417, 1.508, 22.81], [4.461, 2.622, 17.486], [2.651, 10.259, 24.576], [8.85, 0.558, 19.099], [2.865, 9.922, 15.176], [2.695, 1.514, 22.621], [9.025, 3.006, 20.151], [2.694, 8.512, 22.616], [1.576, 5.198, 19.028], [5.093, 10.258, 24.626], [5.091, 6.756, 24.628], [2.42, 2.173, 12.542], [4.301, 5.595, 16.748], [1.282, 10.264, 23.103], [2.691, 1.433, 20.547], [7.944, 5.01, 22.624], [10.342, 6.76, 24.629], [6.373, 1.684, 18.915], [7.899, 6.764, 24.579], [4.021, 6.722, 20.738], [6.535, 3.258, 23.103], [7.671, 1.545, 20.493], [1.285, 3.264, 23.105], [1.317, 10.323, 20.997], [6.937, 6.692, 20.941], [7.946, 1.513, 22.622], [3.871, 10.401, 20.56], [7.903, 3.261, 24.58], [3.031, 5.09, 20.411], [3.944, 8.507, 24.201], [9.194, 8.51, 24.207], [7.777, 4.928, 20.32], [6.531, 6.757, 23.104], [9.197, 5.01, 24.208], [2.65, 6.762, 24.572], [3.949, 1.507, 24.204], [1.498, 6.826, 21.003], [0.283, 3.54, 19.377], [6.532, 10.259, 23.103], [0.166, 8.512, 22.817], [1.59, 3.356, 20.991], [6.658, 3.289, 21.029], [1.168, 1.599, 19.121], [4.194, 4.976, 18.586], [9.198, 1.513, 24.208], [3.182, 8.5, 20.543], [0.167, 1.516, 22.817], [2.695, 5.007, 22.619], [1.28, 6.761, 23.1], [1.698, 8.514, 19.05], [1.792, 1.787, 16.147], [0.165, 5.012, 22.815], [0.26, 9.832, 17.27], [7.72, 0.746, 17.011], [5.23, 6.734, 12.274], [5.749, 2.76, 12.59], [0.125, 3.271, 14.806], [6.983, 7.506, 14.392], [0.003, 0.599, 14.52], [0.426, 5.138, 15.892], [2.584, 4.843, 15.947], [1.733, 8.727, 16.394], [3.371, 3.745, 13.613], [3.407, 10.039, 17.649], [0.248, 7.007, 17.242], [8.147, 6.702, 18.562], [9.73, 5.332, 20.104], [8.804, 5.682, 15.678], [6.822, 6.579, 13.052], [0.849, 7.249, 14.556], [4.427, 2.159, 14.717], [5.913, 7.011, 16.783], [10.352, 4.028, 17.48], [5.292, 3.176, 18.861], [8.075, 7.36, 16.611], [5.283, 8.504, 19.395], [6.65, 3.125, 14.517], [7.3, 4.993, 13.367], [7.851, 1.198, 14.515], [10.248, 6.041, 12.398]]}, "structure_after_r2SCAN": {"cell_angstrom": [10.5, 10.5, 30.0], "elements": "O O O O O Si Si Si Si O Si Si O O O O O O O O Si Si O O Si Si O O O O Si O O Si Si O O Si O O Si Si Si Si O Si O O O O O O Si Si O O O Si O O O O O Si O O O O O Si O O Hf O Hf Hf Hf Hf O O O O O O O O O O O Hf O O O O O O O O O O O O O O Hf Hf Hf O O O O O Hf Hf Hf O O O O O Hf Hf Hf Hf Hf Hf O Hf O Hf Hf O O O O O Hf Hf O O Hf O O O O Pa O O O O O Pa O Pa Pa O O O O O V O O O O V Pa O Pa O O O", "tags": "0110100111100100111001010110001111000011111110111000011100000000001110012211112111212112212221211212122112122121212112121221222211221111212221121111111111111111111111111111", "positions_angstrom": [[1.5, 6.109, 8.702], [1.884, 5.24, 13.261], [7.073, 2.713, 16.194], [9.453, 1.032, 5.375], [8.718, 9.372, 15.263], [4.208, 8.184, 6.38], [9.647, 2.476, 6.17], [9.091, 6.16, 11.185], [9.064, -0.056, 14.088], [3.643, 9.353, 10.591], [7.156, 4.372, 9.643], [3.072, 6.487, 8.568], [7.533, 4.379, 8.071], [1.891, 7.646, 11.961], [8.498, 3.562, 5.756], [2.8, 2.696, 7.694], [2.179, 1.54, 9.953], [0.031, 1.776, 11.544], [1.492, 10.19, 11.671], [9.347, 2.106, 7.733], [7.524, 4.675, 6.485], [1.108, 6.635, 12.953], [7.769, 8.031, 7.814], [5.954, 5.359, 10.083], [6.704, 9.218, 7.843], [0.421, 7.289, 8.964], [7.383, 8.958, 17.65], [3.265, 4.152, 5.61], [8.193, 6.123, 6.1], [9.105, 8.671, 5.574], [4.685, 5.765, 11.02], [9.645, 1.564, 16.427], [9.12, 0.388, 9.875], [6.442, 1.963, 11.22], [9.963, 10.041, 5.886], [0.976, 9.902, 5.367], [5.645, 8.907, 6.658], [2.952, 1.328, 8.559], [5.729, 0.531, 11.029], [3.955, 4.541, 11.764], [2.109, 8.896, 10.935], [1.574, 1.292, 11.443], [9.208, 0.861, 11.417], [0.411, 1.742, 15.389], [9.786, 6.99, 10.027], [2.338, 2.895, 6.137], [8.465, 4.793, 10.54], [3.673, 6.594, 10.067], [7.908, 7.12, 11.753], [3.351, 7.867, 7.733], [0.69, 3.065, 6.005], [9.98, 10.101, 7.508], [4.397, 5.188, 6.248], [4.893, 10.156, 9.945], [5.886, 9.103, 9.245], [3.586, 7.309, 16.632], [5.934, 4.643, 6.045], [2.359, 10.478, 5.982], [3.961, 5.355, 7.816], [3.424, 9.337, 5.56], [2.252, 0.192, 7.614], [2.692, 1.472, 5.387], [4.458, 0.77, 8.822], [8.807, 7.499, 6.707], [10.143, 7.243, 7.57], [4.354, 6.725, 5.633], [1.288, 8.543, 9.561], [9.069, 10.124, 12.48], [6.607, 2.858, 9.891], [9.003, 0.622, 8.29], [7.481, 0.161, 7.86], [7.958, 1.825, 11.782], [3.915, 4.904, 23.921], [5.065, 3.153, 24.346], [7.391, 8.325, 19.83], [3.774, 0.856, 16.026], [0.166, 6.775, 19.132], [0.231, 10.076, 18.984], [10.315, 3.163, 24.35], [6.946, 10.095, 20.688], [5.129, 4.589, 14.777], [5.751, -0.038, 16.29], [2.623, 3.161, 24.297], [6.567, 4.249, 18.426], [5.386, 4.905, 22.532], [4.052, 2.947, 19.988], [9.535, 8.481, 19.609], [5.385, 8.406, 22.53], [10.312, 10.162, 24.345], [5.194, 8.674, 17.288], [7.87, 10.16, 24.295], [7.912, 8.41, 22.338], [5.386, 1.408, 22.527], [4.459, 2.438, 17.364], [2.62, 10.158, 24.292], [8.862, 0.448, 18.828], [2.938, 9.801, 14.961], [2.664, 1.413, 22.338], [8.991, 2.906, 19.829], [2.663, 8.412, 22.333], [1.539, 5.128, 18.71], [5.062, 10.157, 24.342], [5.06, 6.655, 24.345], [2.451, 2.1, 12.524], [4.438, 5.473, 16.573], [1.251, 10.163, 22.82], [2.695, 1.344, 20.282], [7.914, 4.909, 22.34], [10.311, 6.659, 24.346], [6.464, 1.577, 18.598], [7.869, 6.663, 24.296], [3.965, 6.663, 20.428], [6.504, 3.157, 22.82], [7.669, 1.448, 20.231], [1.254, 3.163, 22.822], [1.342, 10.167, 20.708], [6.918, 6.58, 20.678], [7.915, 1.412, 22.339], [3.86, 10.31, 20.254], [7.872, 3.16, 24.297], [2.972, 5.026, 20.144], [3.913, 8.406, 23.918], [9.163, 8.41, 23.923], [7.784, 4.844, 20.044], [6.5, 6.656, 22.821], [9.166, 4.909, 23.924], [2.619, 6.662, 24.288], [3.918, 1.406, 23.921], [1.446, 6.742, 20.717], [0.27, 3.438, 19.124], [6.502, 10.158, 22.82], [0.135, 8.412, 22.533], [1.573, 3.281, 20.707], [6.609, 3.182, 20.702], [1.145, 1.496, 18.89], [4.178, 4.832, 18.382], [9.167, 1.412, 23.924], [3.112, 8.428, 20.283], [0.136, 1.415, 22.534], [2.664, 4.907, 22.336], [1.249, 6.661, 22.817], [1.663, 8.377, 18.729], [1.928, 1.65, 15.942], [0.135, 4.911, 22.531], [0.376, 9.799, 17.001], [7.786, 0.668, 16.846], [5.225, 6.725, 12.243], [5.711, 2.749, 12.428], [0.398, 3.201, 14.629], [7.045, 7.439, 14.353], [0.063, 0.564, 14.304], [0.513, 5.067, 15.726], [2.713, 4.703, 15.704], [1.863, 8.631, 16.263], [3.302, 3.691, 13.63], [3.46, 9.849, 17.417], [0.133, 6.93, 16.996], [8.278, 6.548, 18.414], [9.766, 5.179, 19.94], [8.92, 5.585, 15.475], [6.821, 6.542, 12.988], [0.924, 7.23, 14.462], [4.559, 2.085, 14.579], [6.05, 6.822, 16.675], [10.351, 3.9, 17.21], [5.31, 3.068, 18.695], [8.216, 7.257, 16.433], [5.356, 8.415, 19.159], [6.677, 3.0, 14.304], [7.304, 4.95, 13.221], [7.876, 1.059, 14.41], [10.195, 6.047, 12.365]]}, "run_times": ["melt and quench of 2 cells with the learned potential PET-MAD, 64 runs (172 atoms): 1,989 to 6,439 s each on 4 vCPUs (AMD EPYC, Intel Xeon).", "r²SCAN relaxation, 128 runs (172 atoms): 423 to 2,079 s each on 16 vCPUs (AMD EPYC, Intel Xeon).", "HSE06 single point, 4 runs (172 atoms): 623 to 1,666 s each on 16 vCPUs (AMD EPYC, Intel Xeon)."]}